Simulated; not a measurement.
{"formula": "AgAlGe2O6", "space_group": "C2/c", "property": "surface energy and band edges", "of": {"face": "(0 0 1)", "termination": "Ge (out of GeO), with half a plane of O at 0.72 Å, half a plane of O at 1.10 Å, O (out of GeO) at 1.92 Å and AgAl at 2.20 Å beneath it as cut"}, "method": {"name": "r²SCAN on a slab", "program": "dft"}, "notes": ["The cut isn't flat, but goes round some atoms.", "The cut breaks 7.3 Ge–O (1.75 to 1.76 Å) and 3.7 Ag–O (2.26 Å) bonds per nm², besides 3.7 Ag–O (2.69 Å) contacts, for the two new faces together.", "The slab is bare and stoichiometric. A learned potential (PET-OMat) chose its cut and starting positions, from which r²SCAN relaxed it, with its middle held.", "The remaining notes are on the crystal's structure and ground state.", "r²SCAN puts Cu's and Ag's filled d levels too high, so such a compound's gap is typically 0.8 to 1.5 eV too narrow, and can close."], "caution": "Some of these results are doubtful; see the notes after them.", "structure": {"cell": {"a": 9.997, "b": 10.932, "c": 5.432, "beta": 112.04}, "sites": [["Ag", "4e", 0, 0.0978, 0.25], ["Al", "4e", 0, 0.7855, 0.25], ["Ge", "8f", 0.1907, 0.417, 0.1875], ["O", "8f", 0.0928, 0.2894, 0.045], ["O", "8f", 0.1233, 0.1125, 0.6932], ["O", "8f", 0.1537, 0.4577, 0.4688]], "relaxed_in": "r²SCAN", "starting_structure": "a calculated one from the Alexandria database", "slab": {"atoms": 80, "thickness_A": 20.1, "surface_cell": {"a": 7.41, "b": 7.41, "gamma": 95.1}}}, "values": {"surface_energy_J_per_m2": null, "ionisation_energy_eV": null, "electron_affinity_eV": null}, "ground_state": {"method": "r²SCAN", "program": "dft", "energy_above_hull_meV_per_atom": 75, "magnetic_order": "none"}, "notes_on_the_results": {"notes": ["More than 3.5 Å below the face, neighbouring atoms move 1.6 Å against each other as the slab relaxes, so it may no longer be a piece of this crystal. So its figures are unreliable, and none is given as a value."], "on_the_method": {"known_error": "None applies, since it gives no value."}}, "run_times": {"this_property": ["The learned potential PET-OMat, first guess at the structure, which DFT may not use (20 atoms): 15 s on 4 vCPUs (AMD EPYC).", "The learned potential PET-OMat, screening and relaxations of candidate slabs, 3 runs (at most 128 atoms): from 3.1 min (1 face) to 16 min (15 faces) on 16 vCPUs, summing to 23 min.", "r²SCAN relaxation in a fixed cell, 8 runs (cell with vacuum): from 49 s (60 atoms, 9 k-points, 8 steps) to 3.2 min (80 atoms, 6 k-points, 16 steps) on 16 vCPUs, summing to 13 min.", "r²SCAN single point, 13 runs: from 17 s (40 atoms, 24 k-points) to 2.1 min (120 atoms, 12 k-points, cell with vacuum) on 16 vCPUs (Intel Xeon), summing to 8.5 min.", "r²SCAN single point, 2 runs (20 atoms, 45 k-points): 18 to 24 s each on 4 vCPUs (Intel Xeon).", "r²SCAN single point with band energies, 4 runs (cell with vacuum): from 73 s (80 atoms, 9 k-points, bands at 20 k-points) to 5.1 min (120 atoms, 12 k-points, bands at 17 k-points) on 16 vCPUs (Intel Xeon), summing to 11 min.", "r²SCAN single point with band energies, 2 runs (20 atoms, bands at 1 k-point): 11 s (36 k-points) and 12 s (24 k-points) on 4 vCPUs (Intel Xeon).", "HSE06 single point with band energies (20 atoms, 36 k-points, bands at 1 k-point): 35 s on 16 vCPUs (Intel Xeon).", "HSE06 single point, 2 runs (80 atoms, cell with vacuum): 4.0 min (4 k-points) and 4.6 min (6 k-points) on 16 vCPUs (Intel Xeon).", "Together these used 17 vCPU-hours.", "These runs were for 4 cuts of its faces together."]}}